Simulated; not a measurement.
{"formula": "Ba3Sn2O7", "space_group": "I4/mmm", "property": "point defect", "of": {"defect": "Sn on Ba's site", "site": ["Ba", "4e", 0, 0, 0.1853]}, "method": {"name": "r²SCAN supercell at one k-point, searched from several starting structures in PBEsol, relaxed in VASP, given its energies by single points in our DFT code, corrected for its size, and set against HSE06's band edges", "program": "VASP 6.6.1 for the supercells' structures, with our DFT code for their energies, our DFT code for the band edges and the permittivity, and pydefect 0.10.1 for the correction", "known_error": "This sort of defect wasn't checked systematically, but donors' levels deeper than 0.1 eV were 0.4 eV from measured ones on average, and anion vacancies' 0.6 eV; formation energies were 0.5 eV off for Schottky and Frenkel pairs, nearly all in halides, and a like calculation of neutral oxygen vacancies was 0.8 eV off. All those tests but the oxygen vacancies' had VASP's energies for the supercells, and not our DFT code's. The cells weren't relaxed again in our DFT code, which would usually change the energies only slightly."}, "notes": ["The remaining notes are on the crystal's structure and ground state.", "The gap in r²SCAN is typically 20 to 30% too narrow, by our tests."], "caution": "Some of these results are doubtful; see the notes after them.", "values": {"host_band_gap_eV": 3.54, "stable_charges": [2, 0], "further_charges_may_be_stable": true, "transition_levels": [{"charges": "+2/0", "above_valence_band_eV": 2.08, "below_conduction_band_eV": 1.46}], "formation_energy_with_fermi_level_at_valence_band_top_eV": {"+2": -2.31, "+1": 0.28, "0": 1.86}, "formation_energy_with_fermi_level_in_mid_gap_eV": 1.23, "growth_for_these_energies": {"favours_the_defect": "most", "chemical_potentials_from_elements_at_0_K_eV": {"Sn": 0.0, "Ba": -2.83}, "in_equilibrium_with": ["elemental Sn", "solid Ba₄Sn₃O₁₀ (structure by analogy)"]}, "opposite_growth": {"chemical_potentials_from_elements_at_0_K_eV": {"Sn": -4.2, "Ba": -4.84}, "in_equilibrium_with": ["O₂ gas at 1000 K and 1 bar", "solid Ba₂SnO₄ from the Materials Project"], "adds_to_formation_energy_eV": 2.19}}, "structure": {"cell": {"a": 4.148, "c": 21.564}, "sites": [["Ba", "2a", 0, 0, 0], ["Ba", "4e", 0, 0, 0.1853], ["Sn", "4e", 0, 0, 0.4038], ["O", "2b", 0, 0, 0.5], ["O", "4e", 0, 0, 0.3084], ["O", "8g", 0, 0.5, 0.0952]], "relaxed_in": "r²SCAN", "starting_structure": "a calculated one from the Open Quantum Materials Database"}, "ground_state": {"method": "r²SCAN", "program": "our DFT code", "energy_above_hull_meV_per_atom": 0, "magnetic_order": "none"}, "notes_on_the_results": {"notes": ["Charges from +2 to 0 were calculated, in a supercell of 108 atoms whose images lie 12.4 Å apart. There, at one mean-value k-point, away from Γ, VASP relaxed 14 defect structures with PBEsol, and then, with r²SCAN, the best at each charge that the defect held. A relaxation stops, often at its first step in the second functional, once it is predicted to gain under 4 meV more in the first or 8 meV in the second, and that gain is counted. One that runs out of steps may have up to 50 meV left. The size correction (after Kumagai and Oba) uses a static permittivity of 14.0 to 18.8 by axis. Of two sites it is on the one that is lowest at a charge of +2, by 0.70 eV in PBEsol. Its other charges were started only there, and on another site its levels may differ.", "Aligned by the mean electrostatic potential, HSE06's valence-band top lies 0.83 eV below r²SCAN's, and its conduction-band bottom 0.12 eV above r²SCAN's, whose gap is 2.59 eV with the supercell's settings. These values leave out spin–orbit coupling, which hardly changes the ground state's gap. Unless it is said below, a deep level stays put while those edges move, so its depth changes by that edge's shift.", "The formation energies and levels are from single points in our DFT code with r²SCAN, at the same k-point, on the structures that VASP relaxed: the perfect cell's and the defect's at charges of +2, +1 and 0. The elements' energies are our DFT code's too, as the chemical potentials are. The structures, the spins and the orbitals that decide which states count are VASP's. So are r²SCAN's own gap and band edges above.", "The level (+2/0) takes more than one electron at once (negative U), and there the charge +1 lies 0.51 eV higher.", "At a charge of +2, it has 6 O at 1.97 to 2.26 Å, where Ba had 9 O at 2.65 to 2.94 Å (of which 3 O are now 3.42 to 3.68 Å away), and lies 0.7 Å off the site, and one O atom has moved 1.0 Å towards the defect's site. At a charge of 0, it has 4 O at 2.35 Å, where Ba had 9 O at 2.65 to 2.94 Å (of which 5 O are now 3.15 to 3.21 Å away), and lies 0.5 Å off the site.", "No run was made at a negative charge, since the search stops where PBEsol shows no level of the defect's own for more electrons, so such a state isn't ruled out.", "O₂ is taken as no richer than at 1000 K and 1 bar, and all else is at 0 K. With the Fermi level less than 1.16 eV above the valence-band top its energy is below zero, so it would form until it had pushed the Fermi level back.", "Only the nearest neighbours are listed, so longer bonds may be left out. HSE06 often makes so wide a gap too narrow, by a few tenths of an eV or, in the widest, by over 2 eV, so levels may lie further from one edge or both than is given, and one just inside the true gap may be missed. The edges' error also passes into the formation energies of charged states, and of those with a shallow or localised carrier."]}, "run_times": {"this_property": ["Our DFT code, r²SCAN single point, 5 runs: from 6 s (12 atoms, 64 k-points) to 5.5 min (108 atoms, 1 k-point, spin-polarised, charged cell) on 4 vCPUs (Intel Xeon), summing to 7.6 min.", "Our DFT code, HSE06 single point with band energies (12 atoms, 64 k-points, bands at 1 k-point): 16 min on 16 vCPUs (Intel Xeon).", "Our DFT code, r²SCAN single point with band energies (12 atoms, 147 k-points, bands at 4 k-points): 6 s on 4 vCPUs (AMD EPYC).", "Our DFT code, r²SCAN DFPT Γ-point phonons, permittivity and Born charges with their ground state (12 atoms, 100 k-points, further k-points of its own for the field's response): 27 s on 16 vCPUs (AMD EPYC).", "pydefect, finite-size charge corrections, 11 runs: 2 to 3 s each on 4 vCPUs, summing to 24 s.", "Its runs, timed or not, include those on the perfect crystal, and any on an element, but not those behind its hull of competing phases."]}}